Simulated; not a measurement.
{"formula": "Cu2ZnSiSe2S2", "space_group": "Fmm2", "property": "relaxed structure and formation energy", "method": {"name": "r²SCAN", "program": "dft", "known_error": "On compounds other than oxides and halides in our tests, it missed measured formation enthalpies by 0.06 eV per atom and volumes by 1.6% on average. Its competing phases and elements may have used one too. Put on one zero, their energies agreed within 0.13 meV per atom in nine of ten, but about one magnetic run in fifty ended in another state."}, "notes": ["A learned potential took the relaxation's first steps, and DFT finished it. No distortion of lower symmetry was looked for, except any that an order of spins or orbitals brings, so the crystal may be unstable against one.", "The hull is built from a list of measured and predicted phases of these elements, in the same method. Most of those were relaxed by a learned potential and then loosely by DFT, which in a few left the potential's cell as it was.", "In our tests the cohesive energies of 22 transition metals missed by 0.4 eV per atom on average, and a compound carries its elements' errors in proportion.", "The formation energy is relative to fcc Cu, hcp Zn, diamond Si, trigonal Se and orthorhombic S₈.", "Our list of phases has no other structure of this formula, so none was compared.", "r²SCAN puts Cu's and Ag's filled d levels too high, so such a compound's gap is typically 0.6 to 1.1 eV too narrow, and can close."], "structure": {"cell": {"a": 7.535, "b": 7.652, "c": 10.792}, "sites": [["Cu", "8b", 0.25, 0.25, 0], ["Zn", "4a", 0, 0, 0.2303], ["Si", "4a", 0, 0, 0.7315], ["Se", "8c", 0, 0.2376, 0.8604], ["S", "8d", 0.232, 0, 0.6124]], "relaxed_in": "r²SCAN", "before_relaxation": {"source": "a calculated one from the Open Quantum Materials Database", "space_group": "Fmm2", "cell": {"a": 7.606, "b": 7.713, "c": 10.834}, "sites": [["Cu", "8b", 0.25, 0.25, 0], ["Zn", "4a", 0, 0, 0.2319], ["Si", "4a", 0, 0, 0.7315], ["Se", "8c", 0, 0.237, 0.8623], ["S", "8d", 0.2321, 0, 0.6125]]}}, "values": {"formation_energy_eV_per_atom": -0.572, "energy_above_hull_meV_per_atom": 14, "cohesive_energy_eV_per_atom": 3.68, "band_gap_eV": 1.21, "gap_is_direct": true, "least_direct_gap_eV": 1.21, "density_g_per_cm3": 4.73, "volume_Å3_per_atom": 19.44, "magnetic_order": "none", "dimensions_of_bonding": 3, "is_polar": true, "nearest_neighbours_Å": {"Si–S": 2.17, "Cu–S": 2.27, "Si–Se": 2.29, "Zn–S": 2.39}, "neighbours": {"Cu": "2 S at 2.27 Å and 2 Se at 2.41 Å [CuS₂Se₂ tetrahedron, angles 103 to 115°]", "Zn": "2 S at 2.39 Å and 2 Se at 2.45 Å [ZnS₂Se₂ tetrahedron, angles 108 to 116°]", "Si": "2 S at 2.17 Å and 2 Se at 2.29 Å [SiS₂Se₂ tetrahedron]", "Se": "1 Si at 2.29 Å, 2 Cu at 2.41 Å and 1 Zn at 2.45 Å", "S": "1 Si at 2.17 Å, 2 Cu at 2.27 Å and 1 Zn at 2.39 Å"}, "shortest_distances_of_other_pairs_Å": {"Cu–Zn": 3.66, "Cu–Si": 3.67, "Cu–Cu": 3.77, "Zn–Si": 3.77}, "lowest_mixture_of_other_formulas": [{"formula": "Cu2ZnSiS4", "space_group": "Pc", "share_of_atoms": 0.5, "formation_energy_eV_per_atom": -0.68, "structure_is_from": "the Materials Project"}, {"formula": "Cu3SiSe4", "space_group": "I-42m", "share_of_atoms": 0.286, "formation_energy_eV_per_atom": -0.36, "structure_is_from": "OQMD"}, {"formula": "ZnSe", "space_group": "F-43m", "share_of_atoms": 0.125, "formation_energy_eV_per_atom": -0.851, "structure_is_from": "the Materials Project"}, {"formula": "SiSe2", "space_group": "P2_1/c", "share_of_atoms": 0.067, "formation_energy_eV_per_atom": -0.526, "structure_is_by_analogy": true}, {"formula": "Cu4Si", "space_group": "P2_13", "share_of_atoms": 0.022, "formation_energy_eV_per_atom": -0.081, "structure_is_from": "our own calculations"}], "energy_above_that_mixture_meV_per_atom": 14}, "notes_on_the_results": {"notes": ["Through its 2 Se and 2 S, Cu shares corners with 4 Cu (Cu–Se/S–Cu 103 to 115°), 4 Zn and 4 Si. Through its 2 Se and 2 S, Zn shares corners with 8 Cu and 4 Si. Through its 2 Se and 2 S, Si shares corners with 8 Cu and 4 Zn.", "The SiSe₂ in the mixture lies 9 meV per atom below a measured form, which is in space group Ibam (COD 2107125).", "No moments survive from a start with parallel spins.", "The band gap is direct, at Γ."]}, "run_times": {"relaxation_and_ground_state": ["The learned potential PET-MAD, first guess at the structure, which DFT may not use (8 atoms): 13 s on 4 vCPUs (AMD EPYC).", "r²SCAN single point, 2 runs (8 atoms): 12 s (75 k-points, spin-polarised) and 16 s (245 k-points) on 4 vCPUs (AMD EPYC).", "r²SCAN relaxation (8 atoms, 75 k-points, 6 steps): 15 s on 4 vCPUs (AMD EPYC).", "r²SCAN single point with band energies, 2 runs (8 atoms, 75 k-points): 8 s (bands at 4 k-points) and 19 s (bands at 88 k-points) on 4 vCPUs (AMD EPYC).", "Together these used 5.5 vCPU-minutes."]}}